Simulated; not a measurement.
{"formula": "Ag2Al2Se3S", "space_group": "C2", "property": "surface energy and band edges", "of": {"face": "(1 1 0)", "terminations": ["Ag, with Se at 0.55 Å beneath it as cut", "Se, with Al at 0.49 Å beneath it as cut"]}, "method": {"name": "r²SCAN on a slab, with HSE06 for the band edges that are marked so", "program": "dft", "known_error": "In our tests on ten faces, ionisation energies were on average 0.4 eV off in HSE06 and 0.8 in r²SCAN, and up to 1.1 and 1.7 too low (MgO), and seven faces' affinities 0.3 and 0.4 eV off on average, and up to 0.9 and 1.2; the surface energy is untested."}, "notes": ["The cut breaks 8.3 Ag–Se (2.65 to 2.68 Å) and 2.8 Al–Se (2.39 Å) bonds per nm², for the two new faces together.", "The slab's two sides differ, so its energy and stress are their means, and any pair of numbers is in the order of the terminations.", "The slab is bare and stoichiometric. A learned potential (PET-OMat) chose its cut and starting positions, from which r²SCAN relaxed it, with its middle held. A reconstruction may have been missed.", "The remaining notes are on the crystal's structure and ground state.", "r²SCAN puts Cu's and Ag's filled d levels too high, so such a compound's gap is typically 0.6 to 1.1 eV too narrow, and can close."], "caution": "Some of these results are doubtful; see the notes after them.", "structure": {"cell": {"a": 12.223, "b": 5.982, "c": 5.883, "beta": 118.28}, "sites": [["Ag", "4c", 0.1158, 0, 0.8415], ["Al", "4c", 0.1233, 0.489, 0.3775], ["Se", "2a", 0, 0.7069, 0], ["Se", "4c", 0.2539, 0.7348, 0.7204], ["S", "2b", 0, 0.296, 0.5]], "relaxed_in": "r²SCAN", "starting_structure": "a calculated one from the Open Quantum Materials Database", "slab": {"atoms": 32, "thickness_A": 20.9, "surface_cell": {"a": 5.88, "b": 6.8, "gamma": 115.2}}}, "values": {"mean_surface_energy_J_per_m2": 0.42, "ionisation_energy_eV": [5.85, 6.18], "electron_affinity_eV": [3.88, 4.22], "ionisation_energy_hse06_eV": [6.24, 6.58], "electron_affinity_hse06_eV": [3.74, 4.08], "mean_tensile_surface_stress_averaged_over_directions_N_per_m": 0.1, "outer_atoms_move_out_from_slab_middle_A": [{"Ag": -0.9}, {"Se": -0.08}]}, "ground_state": {"method": "r²SCAN", "program": "dft", "energy_above_hull_meV_per_atom": 3, "magnetic_order": "none"}, "notes_on_the_results": {"notes": ["Relaxing moves Ag atoms by up to 1.2 Å, so the values are of a face that has rearranged, and may no longer end as it was cut.", "Another cut of this face gives 0.44 J/m², as the mean of its two sides."]}, "run_times": {"this_property": ["The learned potential PET-OMat, first guess at the structure, which DFT may not use (8 atoms): 9 s on 4 vCPUs (AMD EPYC).", "The learned potential PET-OMat, screening and relaxations of candidate slabs, 3 runs (at most 128 atoms): from 63 s (1 face) to 8.3 min (15 faces) on 16 vCPUs (AMD EPYC), summing to 11 min.", "r²SCAN single point, 12 runs (12 k-points, cell with vacuum): from 16 s (24 atoms) to 35 s (32 atoms) on 16 vCPUs (AMD EPYC), summing to 4.7 min.", "r²SCAN single point, 7 runs: from 14 s (8 atoms, 60 k-points) to 27 s (24 atoms, 6 k-points, cell with vacuum) on 4 vCPUs (AMD EPYC), summing to 2.5 min.", "r²SCAN relaxation in a fixed cell, 8 runs (9 k-points, cell with vacuum): from 23 s (24 atoms, 5 steps) to 42 s (32 atoms, 5 steps) on 16 vCPUs (AMD EPYC), summing to 4.3 min.", "r²SCAN single point with band energies, 4 runs (32 atoms, 12 k-points, bands at 29 k-points, cell with vacuum): 63 to 77 s each on 16 vCPUs (AMD EPYC), summing to 4.8 min.", "r²SCAN single point with band energies, 2 runs (8 atoms, bands at 1 k-point): 11 s (42 k-points) and 12 s (60 k-points) on 4 vCPUs (AMD EPYC).", "HSE06 single point with band energies (8 atoms, 60 k-points, bands at 3 k-points): 26 s on 16 vCPUs (AMD EPYC).", "HSE06 single point, 4 runs (24 atoms, 6 k-points, cell with vacuum): 5.8 to 6.8 min each on 16 vCPUs (AMD EPYC), summing to 25 min.", "Together these used 13 vCPU-hours.", "These runs were for 4 cuts of its faces together."]}}